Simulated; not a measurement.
{"formula": "Sr3MnN3", "space_group": "P6_3/m", "property": "Raman spectrum", "method": {"name": "harmonic modes at Γ, from force constants by displacements in r²SCAN", "program": "The DFT code, with our own scripts for the modes and their symmetries", "known_error": "In our tests on 8 metals, half of 23 measured Raman lines were met within 2.1%, but three were 13 to 15% off."}, "notes": ["Only a few kinds of bond are examined in naming a mode's motion, so it may also stretch others.", "The lines' areas aren't calculated.", "Scattering by magnons is left out.", "The k-points can move a metal's low modes far: in our tests a denser mesh raised one by half in one metal, and made a large imaginary one real in another.", "The remaining notes are on the crystal's structure and ground state.", "r²SCAN can give a metal moments that are too large, or that the real one lacks, and can choose the wrong order."], "caution": "Some of these results are doubtful; see the notes after them.", "values": {"lines_allowed_by_symmetry": 11, "strongest_line_cm-1": null, "strongest_line_percent_of_area": null, "strongest_line_efficiency_1e-9_per_cm_per_sr": null, "total_efficiency_1e-9_per_cm_per_sr": null, "lines": [{"frequency_cm-1": 84, "symmetry": "E2g", "kinetic_energy_and_motion": "Sr 98%"}, {"frequency_cm-1": 114, "symmetry": "Ag", "kinetic_energy_and_motion": "Sr 97%"}, {"frequency_cm-1": 114, "symmetry": "E1g", "kinetic_energy_and_motion": "Sr 95%"}, {"frequency_cm-1": 121, "symmetry": "E2g", "kinetic_energy_and_motion": "Sr 75%, Mn 18%"}, {"frequency_cm-1": 149, "symmetry": "Ag", "kinetic_energy_and_motion": "Sr 98%"}, {"frequency_cm-1": 197, "symmetry": "E2g", "kinetic_energy_and_motion": "Mn 41%, N 35%, Sr 24%; shifts MnN₃ groups"}, {"frequency_cm-1": 260, "symmetry": "Ag", "kinetic_energy_and_motion": "N 96%; turns MnN₃ groups"}, {"frequency_cm-1": 279, "symmetry": "E1g", "kinetic_energy_and_motion": "N 95%; turns MnN₃ groups"}, {"frequency_cm-1": 363, "symmetry": "E2g", "kinetic_energy_and_motion": "N 86%; bends MnN₃ groups"}, {"frequency_cm-1": 612, "symmetry": "E2g", "kinetic_energy_and_motion": "N 72%, Mn 27%; stretches Mn–N antisymmetrically"}, {"frequency_cm-1": 693, "symmetry": "Ag", "kinetic_energy_and_motion": "N 100%; stretches Mn–N symmetrically"}], "optical_modes_by_where_symmetry_allows_them": {"Raman": "4Ag + 2E1g + 5E2g", "infrared": "2Au + 4E1u", "neither Raman nor infrared": "3Bg + 4Bu + 2E2u"}}, "structure": {"cell": {"a": 7.633, "c": 5.274}, "sites": [["Sr", "6h", 0.3633, 0.0889, 0.25], ["Mn", "2c", "1/3", "2/3", 0.25], ["N", "6h", 0.1203, 0.6942, 0.25]], "relaxed_in": "r²SCAN", "starting_structure": "a calculated one from the Materials Project"}, "ground_state": {"method": "r²SCAN", "program": "dft", "energy_above_hull_meV_per_atom": 0, "magnetic_order": "ferromagnetic"}, "notes_on_the_results": {"notes": ["In r²SCAN the crystal has no gap, so any laser would be in resonance.", "A separate calculation of its harmonic spectrum, by frozen waves, found no imaginary mode at its own wavevectors.", "The remaining notes are on the crystal's structure and ground state.", "Learned potentials relaxed some other structures of this formula and put them higher, and DFT didn't calculate them, so one may still be lower.", "Without a U, r²SCAN may turn an insulating nitride with moments into a metal: in our tests HSE06 opened a gap of over 0.3 eV in 12 of 40 such metals."]}, "run_times": {"this_property": ["r²SCAN finite-difference Γ-point phonons with their ground state (14 atoms, 490 k-points, spin-polarised): 18 min on 16 vCPUs (AMD EPYC)."]}}